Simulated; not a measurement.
{"formula": "AgCNH2S2", "space_group": "I-42d", "property": "Seebeck coefficient against doping and temperature", "of": {"carriers": "holes"}, "method": {"name": "Boltzmann equation at a constant relaxation time, on r²SCAN's bands with spin–orbit coupling", "program": "The DFT code and BoltzTraP2 26.3.1", "known_error": "In our only tests with gaps over 1 eV in r²SCAN, on three oxides and TiCoSb, whose gaps reach 2.2 eV, it fell short of all 14 measured coefficients, typically by a third."}, "notes": ["BoltzTraP2 interpolated the bands from 100 k-points that symmetry leaves distinct, and misses further points near the edges by about 2 meV.", "Each mass is that of one parabolic band with as many holes and the same conductivity or Seebeck coefficient.", "The values without an axis are for grains of all orientations side by side.", "While one sign of carrier conducts, the coefficient depends on how the relaxation time changes with energy, and not on its length. The second set of values has scattering in proportion to the density of states, which in doped crystals missed measurements by more, nearly always falling short, and sometimes had the wrong sign.", "Doping only moves the Fermi level in the static crystal's bands, which is crude at 10²¹ per cm³. Phonon drag and polarons are left out, and whether the crystal can be so doped or so heated isn't calculated.", "The remaining notes are on the crystal's structure and ground state.", "r²SCAN puts Cu's and Ag's filled d levels too high, so such a compound's gap is typically 0.6 to 1.1 eV too narrow, and can close."], "caution": "Some of these results are doubtful; see the notes after them.", "values": {"net_doping_per_cm3": [1e+18, 1e+19, 1e+20, 1e+21], "seebeck_coefficient_microvolt_per_K": {"300 K": [725, 527, 330, 143], "600 K": [787, 588, 390, 192], "900 K": [814, 615, 417, 217]}, "seebeck_coefficient_with_scattering_by_density_of_states_microvolt_per_K": {"300 K": [674, 476, 283, 120], "600 K": [762, 564, 367, 175], "900 K": [803, 605, 406, 211]}, "seebeck_coefficient_by_axis_microvolt_per_K": {"a": {"300 K": [721, 523, 327, 143], "600 K": [789, 591, 393, 196], "900 K": [817, 619, 420, 221]}, "c": {"300 K": [731, 533, 336, 143], "600 K": [782, 584, 386, 185], "900 K": [807, 609, 410, 210]}}, "conductivity_over_relaxation_time_1e18_per_ohm_m_s": {"300 K": [0.0093, 0.093, 0.92, 8.6], "600 K": [0.0078, 0.078, 0.77, 7.3], "900 K": [0.0065, 0.065, 0.65, 6.2]}, "conductivity_over_relaxation_time_by_axis_1e18_per_ohm_m_s": {"a": {"300 K": [0.0089, 0.089, 0.88, 8.1], "600 K": [0.0074, 0.074, 0.74, 7.0], "900 K": [0.0063, 0.063, 0.63, 6.0]}, "c": {"300 K": [0.01, 0.1, 1.0, 9.7], "600 K": [0.0084, 0.084, 0.84, 7.9], "900 K": [0.0069, 0.069, 0.68, 6.4]}}, "fermi_level_below_the_valence_band_top_eV": {"300 K": [-0.16, -0.1, -0.03, 0.04], "600 K": [-0.36, -0.25, -0.13, 0.01], "900 K": [-0.59, -0.41, -0.23, -0.04]}, "conductivity_mass_in_electron_masses": {"300 K": [3.0, 3.0, 3.1, 3.3], "600 K": [3.6, 3.6, 3.6, 3.9], "900 K": [4.3, 4.3, 4.3, 4.6]}, "seebeck_mass_in_electron_masses": {"300 K": [6.0, 6.0, 6.0, 5.7], "600 K": [4.8, 4.8, 4.8, 4.5], "900 K": [4.0, 4.0, 4.0, 3.7]}, "highest_power_factor_over_relaxation_time_1e10_W_per_m_K2_s": {"300 K": 18, "600 K": 27, "900 K": 29}, "doping_at_that_power_factor_per_cm3": {"300 K": 8e+20, "600 K": 1e+21, "900 K": 1e+21}, "seebeck_coefficient_at_that_power_factor_microvolt_per_K": {"300 K": 164, "600 K": 192, "900 K": 217}, "gap_of_these_bands_eV": 2.16}, "structure": {"cell": {"a": 8.057, "c": 12.046}, "sites": [["Ag", "8c", 0, 0, 0.151], ["C", "8d", 0.369, 0.25, 0.125], ["N", "8d", 0.5327, 0.25, 0.125], ["H", "16e", 0.0975, 0.6558, 0.589], ["S", "16e", 0.1006, 0.734, 0.9509]], "relaxed_in": "r²SCAN", "starting_structure": "a calculated one from the Materials Project"}, "ground_state": {"method": "r²SCAN", "program": "dft", "energy_above_hull_meV_per_atom": 76, "magnetic_order": "none"}, "notes_on_the_results": {"notes": ["The bands have a gap of 2.16 eV, against a gap of 2.18 eV without spin–orbit coupling.", "Within 0.3 eV of their top, the valence bands have maxima at a point near k = (0.1, 0.1, 0) (one valley, in one spin–orbit branch), at a point near k = (0.12, 0.12, 0) (one valley, in one spin–orbit branch, 0.02 eV lower), at a point near k = (0.13, 0, 0) (4 valleys, in one spin–orbit branch, 0.03 eV lower), at Γ (one valley, in one spin–orbit branch, 0.05 eV lower) and further off at other points. Here k is in the reciprocal axes of the conventional cell. Valleys with a barrier of under 15 meV between them count as one. Where the coupling parts the spins, a valley that is named for a point may lie beside it.", "The highest power factor is sought among the dopings of 10¹⁷ to 10²¹ per cm³ that give the coefficient the carriers' own sign, and leave the Fermi level within 0.5 eV of the gap. At 600 and 900 K it is still rising at one of those limits."]}, "run_times": {"this_property": ["r²SCAN+SOC single point with band energies, 3 runs (28 atoms, 3×3×3 k-mesh): from 33 s (bands at 18 k-points) to 2.0 min (bands at 85 k-points) on 16 vCPUs (Intel Xeon), summing to 3.2 min.", "BoltzTraP2, band interpolation and Boltzmann transport (28 atoms, 26 bands, 100 irreducible k-points): 8 s on 4 vCPUs (AMD EPYC).", "BoltzTraP2, band interpolation and search for valleys (28 atoms, 26 bands, 100 irreducible k-points): 3 s on 4 vCPUs (AMD EPYC).", "Together these used 52 vCPU-minutes."]}}